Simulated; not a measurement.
{"property": "capture of carriers at a defect's level", "host": "bulk 2H-WS₂", "formula": "WS2", "space_group": "P6_3/mmc", "defect": "Ti on a site of W", "symbol": "Ti_W", "level": "(0/-1)", "series": ["Capture at the levels of Ti_W in bulk 2H-WS₂", "Capture at the (0/-1) level of Ti_W in bulk 2H-WS₂, alone and with a neighbouring defect", "Capture at the (0/-1) level of defects on a site of W in bulk 2H-WS₂", "Capture at the (0/-1) level of Ti on a cation's site, in several hosts"], "method": "Every value is calculated by DFT, and not measured, in our plane-wave PAW DFT code. Each is under its method's name: the screened hybrid HSE06; DD-r²SCAN, which is r²SCAN with a share of 1/ε∞ = 0.092 of unscreened exact exchange; the middle-range hybrid HISS; or plain r²SCAN, whose gap is too narrow. The cell has 120 sites, on the measured lattice (Schutte et al., Journal of Solid State Chemistry, 1987, doi:10.1016/0022-4596(87)90057-0), with one mean-value k-point and smooth cutoffs centred on 330 eV (HSE06 and HISS) and 360 eV (DD-r²SCAN and r²SCAN). Each charge's start came from a search of many sites, shapes and spins in r²SCAN and HSE06, on an earlier build. HSE06 relaxed those starts. To find two states that a downhill path joins, one charge's structure is then given the other charge and relaxed. Each method relaxed both states at those spins, and followed each along the line through the minima, with closed shells kept unpolarised. Lower electronic states were searched for at both minima's structures, and not at the other points. The points take a looser SCF tolerance than the default, which moved a test's energy by under 0.2 meV. Where the carrier leaves its orbital on the defect, the difference of the two curves is extended as a straight line. Levels have Kumagai and Oba's correction (Phys. Rev. B 89, 195205), and count from that method's own band edges. Cross-sections follow Alkauskas, Yan and Van de Walle (Phys. Rev. B 90, 075202), on each method's anharmonic curves. All take HSE06's electron–phonon coupling with the bands within 26 meV of the edge, uncorrected for the cell's charge, and a point charge's Sommerfeld factor at HSE06's harmonic mean mass. That analysis is by our own code. There is no spin–orbit coupling, dispersion term, vibrational entropy or narrowing of the gap by vibrations.", "lab_check": {"result": "This kind missed most of the marks that were set before it was compared with measurements. Only its levels passed. The figures are HSE06's, mostly for Si, Ge and GaN, and no gate oxide or silicon nitride was checked.", "levels": "Passed in HSE06 and DD-r²SCAN, and missed in the other two. 55 of 57 were found, and missed by 0.13 eV on average (10% of the gap), and by up to 0.67. DD-r²SCAN's missed by 0.13, HISS's by 0.18 and r²SCAN's by 0.28. Differences within a host missed by 0.14 eV, which is 90% of their mean size, though those over 0.2 eV had the right sign in 93% of pairs. The only three in oxides (Ga₂O₃ and ZnO) were all about 0.4 eV too shallow (34 to 71% of their depth). HSE06's gaps of GaN and AlN are 8% too narrow, and the other hybrids' 5 to 16% too wide. Oxides' gaps may be further off.", "relaxation_energies": "Missed. 20 were too large by 0.17 eV on average (53% of the measured mean), as an offset and not a factor, and the other hybrids' were larger still. In GaN about 0.07 eV of that comes from how the measured ones are defined. Changes within a host were good to 28%, and those over 0.1 eV had the right sign in 96% of pairs. Ten phonon energies were 37% too low, largely as they leave out the ions beyond the cell.", "light": "Missed. All 16 energies were too low, by 0.45 eV on average (17%; DD-r²SCAN's missed by 12% and HISS's by 11%) and by up to 1.3 in ZnO, though changes over 0.2 eV within a host all had the right sign. Ten widths in GaN were within 11% on average, but their order was unreliable.", "cross_sections": "Missed badly. 30 of 44 got a value. The 16 that release under three times their relaxation energy were off by a median factor of 10, and by up to 10⁵. The other 14 were off by a median factor of about 6,000, and by up to 10¹⁰ or more, nearly all too low, as were all 7 at attractive centres.", "barriers": "Missed. The cross-sections' own had a value for only 11, which missed by 0.02 eV on average, or as much as their size. Of the 16 classical barriers on the curves, 8 were under 0.1 eV, and the rest were 0.12 to 2.3 eV. So a high barrier or a small cross-section here doesn't show that the real capture is slow."}, "known_error": "A random sample, of 69 levels of 25 defects, was repeated in HSE06 in a cell about twice as large, at one k-point. In gaps over 2 eV the levels moved by 0.3% of the gap on average, the relaxation energies by 1.5% of their mean and the barriers by 5% of theirs. In narrower gaps those were 1.3%, 7% and 27%, the last mostly in a few cases. Cross-sections typically moved under twofold, but at worst by over 10⁵ (in Ge). By the later, fuller set of those repeats, about one in nine distances between the minima, and one in seven Huang–Rhys factors, moved by 10% or more. Searching 26 crossings in all coordinates changed their barriers by about 20% of their mean, and lowered 5 by over 0.1 eV. In a small cell, VASP's HSE06 repeated 172 sums of the two relaxation energies to 0.3% of their mean in the wider gaps, and to 0.5% in the narrower. In one more it ended in another electronic state, and was 55% higher. A barrier that rests on an extended curve is rough. Searching 61 defects again, with three times the random moves, found a lower state at 7 of their 183 stable charges (4%).", "definitions": "Q is the mass-weighted distance along the straight line from the higher charge's minimum (x = 0) to the lower's (x = 1). A charge's relaxation energy is its energy at the other's structure above its own minimum. Its phonon energy is from the cell's curvature along Q about that minimum, and its Huang–Rhys factor counts the phonons in its relaxation. A barrier on the curves is the least classical energy at which the two states meet, with the carrier at its band's edge. Tunnelling or a crossing off the line can make a real activation energy far lower, and a repulsive centre's field adds to it. Marcus's is (released − λ)²/4λ, for the mean relaxation energy λ, where the two are within twofold. A capture is inverted if it releases more than the final charge's relaxation energy. Light's energies are vertical ones, between the level and that band's edge. They're given where they lie in the gap and both charges keep the carrier on the defect, and don't show that it glows. A width is at half height, for a Gaussian. It takes one vibration along the line for all those in the cell, and so is narrower than they would give wherever soft and stiff ones both take part. A cross-section is for direct capture by many phonons alone, into one final structure, and is the coefficient over √(3kT/m), with the density-of-states mass. It leaves out capture through excited or hydrogen-like states, other vibrations, Auger capture and light, so a real one can be far larger. The carrier is taken to be in its band, though many oxides trap holes by themselves. A host's atom between the sites, with an empty site beside it, has sometimes just swung aside by about 1 Å, with its bonds whole. A small v is a vacancy.", "band_gap_eV": {"HSE06": 1.51, "DD-r²SCAN": 1.51, "HISS": 1.65, "r²SCAN": 1.09}, "level_above_valence_band_eV": {"HSE06": 0.14, "DD-r²SCAN": 0.2, "HISS": 0.11, "r²SCAN": 0.09}, "distance_between_the_minima_u½Å": {"HSE06": 0.35, "DD-r²SCAN": 0.44, "HISS": 0.42, "r²SCAN": 0.27}, "longest_move_of_an_atom_Å": {"HSE06": 0.01, "DD-r²SCAN": 0.01, "HISS": 0.01, "r²SCAN": 0.01}, "states": [{"charge": 0, "net_spin_μB": 0, "structure_in_HSE06": "One Ti lies on a 6-fold site of W, with 6 S at 2.39 to 2.40 Å.", "relaxation_energy_eV": {"HSE06": 0.01, "DD-r²SCAN": 0.01, "HISS": 0.01, "r²SCAN": 0.01}, "phonon_energy_meV": {"HSE06": 23, "DD-r²SCAN": 17, "HISS": 21, "r²SCAN": 25}, "Huang_Rhys_factor": {"HSE06": 0.32, "DD-r²SCAN": 0.38, "HISS": 0.45, "r²SCAN": 0.21}}, {"charge": -1, "net_spin_μB": 1, "structure_in_HSE06": "One Ti lies on a 6-fold site of W, with 6 S at 2.39 to 2.40 Å.", "relaxation_energy_eV": {"HSE06": 0.01, "DD-r²SCAN": 0.01, "HISS": 0.01, "r²SCAN": 0.01}, "phonon_energy_meV": {"HSE06": 23, "DD-r²SCAN": 17, "HISS": 21, "r²SCAN": 25}, "Huang_Rhys_factor": {"HSE06": 0.33, "DD-r²SCAN": 0.37, "HISS": 0.46, "r²SCAN": 0.21}}], "electron_capture": {"reaction": "Ti_W(0) + e⁻ → Ti_W(-1)", "centre": "neutral", "energy_released_eV": {"HSE06": 1.38, "DD-r²SCAN": 1.31, "HISS": 1.54, "r²SCAN": 1.0}, "barrier_on_the_curves_eV": {"HSE06": "over 2.5", "DD-r²SCAN": "over 2.5", "HISS": "over 2.5", "r²SCAN": "over 2.5"}, "Marcus's_barrier_eV": {"HSE06": "over 2.5", "DD-r²SCAN": "over 2.5", "HISS": "over 2.5", "r²SCAN": "over 2.5"}, "emitted_light_eV": {"HSE06": 1.37, "DD-r²SCAN": 1.3, "HISS": 1.53, "r²SCAN": 1.0}, "its_width_at_0_K_eV": {"HSE06": 0.03, "DD-r²SCAN": 0.02, "HISS": 0.03, "r²SCAN": 0.03}, "absorbed_light_that_frees_the_carrier_eV": {"HSE06": 1.39, "DD-r²SCAN": 1.31, "HISS": 1.55, "r²SCAN": 1.01}, "doubts_on_the_cross_section": "In HSE06 the capture releases over three times its relaxation energy, where one vibration gives far too little, and other routes usually take over.", "direct_multiphonon_cross_section_at_300_K_cm²": {"HSE06": "under 1e-24", "DD-r²SCAN": "under 1e-24", "HISS": "under 1e-24", "r²SCAN": "under 1e-24"}, "in_HSE06": {"coupling_eV_per_u½Å": 0.0018, "coupling_taken_at": "Ti_W(-1)", "Sommerfeld_factor_at_300_K": 1.0}}, "hole_capture": {"reaction": "Ti_W(-1) + h⁺ → Ti_W(0)", "centre": "attractive", "energy_released_eV": {"HSE06": 0.14, "DD-r²SCAN": 0.2, "HISS": 0.11, "r²SCAN": 0.09}, "barrier_rests_on_an_extended_curve_in": "HSE06", "barrier_on_the_curves_eV": {"HSE06": 0.88, "DD-r²SCAN": "not found, as too few points count", "HISS": 0.37, "r²SCAN": 0.41}, "Marcus's_barrier_eV": {"HSE06": 0.55, "DD-r²SCAN": 1.51, "HISS": 0.25, "r²SCAN": 0.34}, "emitted_light_eV": {"HSE06": 0.13, "DD-r²SCAN": 0.19, "HISS": 0.1, "r²SCAN": 0.08}, "its_width_at_0_K_eV": {"HSE06": 0.03, "DD-r²SCAN": 0.02, "HISS": 0.03, "r²SCAN": 0.03}, "absorbed_light_that_frees_the_carrier_eV": {"HSE06": 0.14, "DD-r²SCAN": 0.21, "HISS": 0.12, "r²SCAN": 0.09}, "no_cross_section": "No usable electron–phonon coupling was obtained."}, "agreement_between_methods": {"the_level_lies": {"in the gap's lower half": "HSE06, DD-r²SCAN, HISS and r²SCAN"}, "the_lower_barrier_on_the_curves_is": {"the hole's": "HSE06, HISS and r²SCAN"}, "the_electron's_capture_is": {"inverted": "HSE06, DD-r²SCAN, HISS and r²SCAN"}, "the_hole's_capture_is": {"inverted": "HSE06, DD-r²SCAN, HISS and r²SCAN"}, "range_of_λ_among_the_hybrids_as_percent_of_its_mean": 43}, "atoms_in_HSE06": {"orbital_that_takes_the_carrier": "By Löwdin's projections at x = 0.5 and one k-point, which can make like atoms differ, it has 12% on Ti1 (mostly d), 5% on W5 (mostly d), 5% on W3 (mostly d), 5% on W2 (mostly d), 5% on W1 (mostly d) and 5% on W6 (mostly d), and 17% on the half of the atoms that is furthest from the defect.", "bonds_and_near_distances_that_change_most_Å_from_0_to_-1": ["W3–S4 2.377 → 2.383", "W4–S4 2.379 → 2.385", "W3–S3 2.378 → 2.384", "W5–S5 2.378 → 2.384", "W4–S3 2.379 → 2.384", "W5–S6 2.379 → 2.384"], "columns": "atom | place at x = 0, in Å from the defect's middle | move to x = 1, in Å | moments at x = 0 and 1, in μB | Bader charges likewise", "nearest_atoms": ["Ti1 | 0.00 0.00 0.00 | 0.00 0.00 0.00 | 0.00 0.14 | 1.69 1.68", "S1 | -1.59 0.92 1.53 | 0.00 0.00 0.01 | 0.00 0.03 | -0.80 -0.81", "S2 | -1.59 0.92 -1.53 | 0.00 0.00 -0.01 | 0.00 0.03 | -0.80 -0.81", "S3 | 0.00 -1.84 -1.53 | 0.00 0.00 -0.01 | 0.00 0.03 | -0.80 -0.81", "S4 | 0.00 -1.84 1.53 | 0.00 0.01 0.01 | 0.00 0.03 | -0.80 -0.81", "S5 | 1.60 0.92 1.53 | 0.00 0.00 0.01 | 0.00 0.03 | -0.80 -0.81", "S6 | 1.60 0.92 -1.53 | -0.01 0.00 -0.01 | 0.00 0.03 | -0.80 -0.81", "W1 | -1.60 2.74 0.00 | 0.00 0.00 0.00 | 0.00 0.07 | 1.48 1.46", "W2 | -3.18 0.01 0.00 | 0.00 0.00 0.00 | 0.00 0.07 | 1.48 1.46", "W3 | 1.57 -2.76 0.00 | 0.00 0.01 0.00 | 0.00 0.08 | 1.48 1.46", "W4 | -1.57 -2.76 0.00 | 0.00 0.01 0.00 | 0.00 0.07 | 1.47 1.46", "W5 | 3.18 0.01 0.00 | -0.01 0.00 0.00 | 0.00 0.08 | 1.48 1.46", "W6 | 1.60 2.75 0.00 | -0.01 0.00 0.00 | 0.00 0.07 | 1.48 1.46"]}, "curves_in_HSE06": {"columns": "x | Q in u½Å | the cell's energy in eV above its own minimum, of Ti_W(0) | of Ti_W(-1). Brackets mark a point that the curve leaves out, as one charge's electrons are changing their state there or before it, and a dash one that wasn't obtained.", "points": ["-18.10 | -6.25 | 2.608 | 2.931", "-13.42 | -4.63 | 1.407 | 1.644", "-8.89 | -3.07 | 0.607 | 0.762", "-4.35 | -1.50 | 0.143 | 0.219", "0.00 | 0.00 | 0.000 | 0.008", "0.50 | 0.17 | 0.002 | 0.002", "1.00 | 0.35 | 0.007 | 0.000", "5.30 | 1.83 | 0.203 | 0.138", "10.00 | 3.46 | 0.710 | 0.593", "14.92 | 5.15 | (1.546) | 1.390", "20.22 | 6.98 | (2.777) | 2.589"]}, "host_crystal": {"primitive_cell_Å": ["3.1530 0.0000 0.0000", "-1.5765 2.7306 0.0000", "0.0000 0.0000 12.3230"], "supercell_matrix": [[0, -4, 0], [1, 0, 1], [-5, -3, 0]], "nearest_image_Å": 12.6, "means_over_directions_in_r²SCAN": {"optical_permittivity": 10.84, "static_permittivity": 10.9}, "masses_of_one_band_and_valley_in_HSE06": {"electron": {"density_of_states": 0.49, "harmonic_mean": 0.48}, "hole": {"density_of_states": 0.6, "harmonic_mean": 0.59}}}, "run_times": ["HSE06 relaxation and search for lower electronic states in our DFT code, 3 runs (120 atoms): 25 to 28 s each on one H100.", "HSE06 in our DFT code: both charges' relaxations, the points of both curves, and the searches for lower electronic states (120 atoms): 132 s on one H100.", "HSE06 relaxation of the perfect supercell, and band edges in the primitive cell, in our DFT code (120 atoms): 12 s on one H100.", "HSE06 electron–phonon couplings with the band edges in our DFT code (120 atoms): 86 s on one H100.", "DD-r²SCAN in our DFT code: both charges' relaxations, the points of both curves, and the searches for lower electronic states (120 atoms): 137 s on one H100.", "DD-r²SCAN relaxation of the perfect supercell, and band edges in the primitive cell, in our DFT code (120 atoms): 14 s on one H100.", "HISS in our DFT code: both charges' relaxations, the points of both curves, and the searches for lower electronic states (120 atoms): 173 s on one H100.", "HISS relaxation of the perfect supercell, and band edges in the primitive cell, in our DFT code (120 atoms): 24 s on one H100.", "r²SCAN in our DFT code: both charges' relaxations, the points of both curves, and the searches for lower electronic states (120 atoms): 650 s on 32 vCPUs (AMD EPYC 9755).", "r²SCAN relaxation of the perfect supercell, and band edges in the primitive cell, in our DFT code (120 atoms): 18 s on 32 vCPUs (Intel Xeon 6975P-C)."]}